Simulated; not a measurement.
{"formula": "La2Ni4Ge3Si", "space_group": "P-4m2", "property": "relaxed structure and formation energy", "method": {"name": "r²SCAN", "program": "dft", "known_error": "On alloys and other crystals with few anions or none in our tests, it missed measured formation enthalpies by 0.05 eV per atom and volumes by 1.5% on average. Its competing phases and elements may have used any of our builds. Put on one zero, their energies agreed within 0.13 meV per atom in nine of ten, but about one magnetic run in fifty ended in another state."}, "notes": ["A learned potential took the relaxation's first steps, and DFT finished it. No distortion of lower symmetry was looked for, except any that an order of spins or orbitals brings, so the crystal may be unstable against one.", "The hull is built from a list of measured and predicted phases of these elements, in the same method. Most of those were relaxed by a learned potential and then loosely by DFT, which in a few left the potential's cell as it was.", "In our tests the cohesive energies of 22 transition metals missed by 0.4 eV per atom on average, and a compound carries its elements' errors in proportion.", "The states at the Fermi level are averaged over about 0.1 eV.", "A label such as Ni1 counts that element's sites, in the structure's order.", "Our list of phases has no other structure of this formula, so none was compared."], "structure": {"cell": {"a": 4.151, "c": 9.759}, "sites": [["La", "2g", 0, 0.5, 0.2519], ["Ni", "1a", 0, 0, 0], ["Ni", "1b", 0.5, 0.5, 0], ["Ni", "2g", 0, 0.5, 0.6186], ["Ge", "1c", 0.5, 0.5, 0.5], ["Ge", "2g", 0, 0.5, 0.874], ["Si", "1d", 0, 0, 0.5]], "relaxed_in": "r²SCAN", "before_relaxation": {"source": "a calculated one from the Alexandria database", "space_group": "P-4m2", "cell": {"a": 4.189, "c": 9.745}, "sites": [["La", "2g", 0, 0.5, 0.2514], ["Ni", "1a", 0, 0, 0], ["Ni", "1b", 0.5, 0.5, 0], ["Ni", "2g", 0, 0.5, 0.6198], ["Ge", "1c", 0.5, 0.5, 0.5], ["Ge", "2g", 0, 0.5, 0.8734], ["Si", "1d", 0, 0, 0.5]]}}, "values": {"formation_energy_eV_per_atom": -0.719, "energy_above_hull_meV_per_atom": 18, "cohesive_energy_eV_per_atom": 5.0, "band_gap_eV": 0.0, "states_at_fermi_level_per_eV_per_atom": 0.63, "unenhanced_sommerfeld_coefficient_mJ_per_K2_per_mol_of_atoms": 1.49, "density_g_per_cm3": 7.49, "volume_Å3_per_atom": 16.82, "magnetic_order": "none", "dimensions_of_bonding": 3, "is_polar": false, "nearest_neighbours_Å": {"Ni–Ge": 2.38, "Ni–Si": 2.38, "La–Ge": 3.18}, "neighbours": {"La": "6 Ge (4 at 3.18 and 2 at 3.19 Å), 2 Si at 3.19 Å and 8 Ni (4 at 3.20 and 4 at 3.22 Å) [1 more Ge at 3.69 Å]", "Ni1 and Ni2": "4 Ge at 2.41 Å, 4 Ni at 2.94 Å and 4 La at 3.22 Å", "Ni3": "3 Ge (2 at 2.38 and 1 at 2.49 Å), 2 Si at 2.38 Å and 4 La at 3.20 Å", "Ge1": "4 Ni at 2.38 Å, 4 Si at 2.94 Å and 4 La at 3.19 Å", "Ge2": "5 Ni (4 at 2.41 and 1 at 2.49 Å) and 4 La at 3.18 Å [1 more La at 3.69 Å]", "Si": "4 Ni at 2.38 Å, 4 Ge at 2.94 Å and 4 La at 3.19 Å"}, "shortest_distances_of_other_pairs_Å": {"Ge–Ge": 3.83}, "lowest_mixture_of_other_formulas": [{"formula": "LaNi2Ge2", "space_group": "I4/mmm", "share_of_atoms": 0.417, "formation_energy_eV_per_atom": -0.701, "structure_is_from": "the Materials Project"}, {"formula": "LaNi5Si3", "space_group": "Cmcm", "share_of_atoms": 0.3, "formation_energy_eV_per_atom": -0.698, "structure_is_from": "Alexandria"}, {"formula": "La3Ni2Ge4", "space_group": "C2/m", "share_of_atoms": 0.15, "formation_energy_eV_per_atom": -0.847, "structure_is_from": "Alexandria"}, {"formula": "LaNiGe2", "space_group": "Cmcm", "share_of_atoms": 0.133, "formation_energy_eV_per_atom": -0.809, "structure_is_from": "the Materials Project"}], "energy_above_that_mixture_meV_per_atom": 18}, "notes_on_the_results": {"notes": ["The formation energy is relative to double hcp La, ferromagnetic fcc Ni, diamond Ge and diamond Si.", "No lower state came from starting with parallel or opposed spins. The first, coarse run had moments, which died in the relaxation."]}, "run_times": {"relaxation_and_ground_state": ["The learned potential PET-OMat, first guess at the structure, which DFT may not use (10 atoms): 11 s on 4 vCPUs (AMD EPYC).", "r²SCAN single point, 10 runs: from 13 s (10 atoms, 216 k-points, light settings) to 65 s (20 atoms, 98 k-points, spin-polarised, light settings) on 4 vCPUs (AMD EPYC), summing to 4.5 min.", "r²SCAN single point, 2 runs (20 atoms, spin-polarised, light settings): 30 s (108 k-points) and 30 s (128 k-points) on 16 vCPUs (AMD EPYC).", "r²SCAN relaxation, 2 runs (10 atoms, 256 k-points, spin-polarised, 5 steps): 23 to 27 s each on 16 vCPUs (AMD EPYC).", "r²SCAN single point with band energies (10 atoms, 256 k-points, bands at 144 k-points): 15 s on 16 vCPUs (AMD EPYC).", "Together these used 52 vCPU-minutes."]}}